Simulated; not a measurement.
{"formula": "Ag4(SO4)Te", "space_group": "P2_13", "property": "surface energy and band edges", "of": {"face": "(1 1 1)", "terminations": ["Te, with Ag at 0.33 Å and 3 Ag at 1.30 Å beneath it as cut", "O, with 3 Ag at 0.90 Å and S at 1.47 Å beneath it as cut"]}, "method": {"name": "r²SCAN on a slab", "program": "dft"}, "notes": ["The cut isn't flat, but goes round some atoms.", "The slab's two sides differ, so its energy and stress are their means, and any pair of numbers is in the order of the terminations.", "The slab is bare and stoichiometric. A learned potential (PET-OMat) chose its cut.", "The values leave out spin–orbit coupling.", "The remaining notes are on the crystal's structure and ground state.", "A crystal with this formula and space group has been made, but this one began from another, predicted structure, and needn't have the same arrangement of atoms.", "r²SCAN puts Cu's and Ag's filled d levels too high, so such a compound's gap is typically 0.8 to 1.5 eV too narrow, and can close."], "caution": "Some of these results are doubtful; see the notes after them.", "structure": {"cell": {"a": 8.741}, "sites": [["Ag", "4a", 0.2593, 0.2593, 0.2593], ["Ag", "12b", 0.0418, 0.6524, 0.2756], ["Te", "4a", 0.5709, 0.5709, 0.5709], ["S", "4a", 0.8763, 0.8763, 0.8763], ["O", "4a", 0.9731, 0.9731, 0.9731], ["O", "12b", 0.0299, 0.2627, 0.7106]], "relaxed_in": "r²SCAN", "starting_structure": "a calculated one from the Open Quantum Materials Database", "slab": {"atoms": 160, "thickness_A": 20.2, "surface_cell": {"a": 12.36, "b": 12.36, "gamma": 60.0}}}, "values": {"mean_surface_energy_J_per_m2": null, "ionisation_energy_eV": null, "electron_affinity_eV": null}, "ground_state": {"method": "r²SCAN", "program": "dft", "energy_above_hull_meV_per_atom": 0, "magnetic_order": "none"}, "notes_on_the_results": {"notes": ["As cut, the slab has an electric field inside, from a polar cut or from charge that passes between its sides, and it wasn't relaxed. Another termination of this face needn't have one. Such a field tilts a slab's levels, and makes its energy depend on its thickness. So its figures are unreliable, and none is given as a value.", "The cut breaks 6.8 Ag–O (2.39 to 2.70 Å) and 4.5 Ag–Te (2.83 Å) bonds per nm², besides 11.3 Ag–Ag (2.81 to 2.95 Å) contacts, for the two new faces together."], "on_the_method": {"known_error": "None applies, since it gives no value."}}, "run_times": {"this_property": ["The learned potential PET-OMat, first guess at the structure, which DFT may not use (40 atoms): 18 s on 4 vCPUs (AMD EPYC).", "The learned potential PET-OMat, screening and relaxations of candidate slabs, 4 runs: from 3.3 min (at most 128 atoms, 1 face) to 7.7 min (at most 128 atoms, 6 faces) on 16 vCPUs, summing to 21 min.", "r²SCAN relaxation in a fixed cell, 9 runs (4 k-points, cell with vacuum): from 42 s (80 atoms, 8 steps) to 2.7 min (120 atoms, 8 steps) on 16 vCPUs, summing to 15 min.", "r²SCAN single point, 15 runs: from 18 s (80 atoms, 4 k-points, cell with vacuum) to 15 min (160 atoms, 25 k-points, cell with vacuum) on 16 vCPUs, summing to 35 min.", "r²SCAN single point, 3 runs (40 atoms): from 14 s (3×3×3 k-mesh) to 29 s (20 k-points) on 4 vCPUs (AMD EPYC), summing to 69 s.", "r²SCAN single point with band energies, 4 runs (cell with vacuum): from 3.1 min to 6.8 min (both of those: 120 atoms, 9 k-points, bands at 16 k-points) on 16 vCPUs, summing to 21 min.", "r²SCAN single point with band energies (40 atoms, 3×3×3 k-mesh, bands at 1 k-point): 13 s on 4 vCPUs (AMD EPYC).", "HSE06 single point with band energies (40 atoms, 3×3×3 k-mesh, bands at 1 k-point): 34 s on 32 vCPUs (AMD EPYC).", "HSE06 single point (80 atoms, 4 k-points, cell with vacuum): 1.9 min on 16 vCPUs (AMD EPYC).", "Together these used 26 vCPU-hours.", "These runs were for 6 cuts of its faces together."]}}